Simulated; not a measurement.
{"formula": "YAu", "space_group": "Pm-3m", "property": "surface energy and work function", "of": {"face": "(1 1 1)", "terminations": ["Au, with Y at 1.04 Å beneath it as cut", "Y, with Au at 1.04 Å beneath it as cut"]}, "method": {"name": "r²SCAN on a slab", "program": "dft", "known_error": "In our r²SCAN tests, work functions were 0.2 eV too low on average and up to 0.7 (37 faces of 16 crystals), and five elements' mean surface energies within 21% of measurement; compounds' are untested."}, "notes": ["The surface stress is rough: in our test on one face of a metal, it went from 0.8 to 1.9 N/m with the mesh and the thickness.", "The cut breaks 26.9 Y–Au (3.10 Å), 13.5 Au–Au (3.59 Å) and 13.5 Y–Y (3.59 Å) bonds per nm², for the two new faces together.", "The slab's two sides differ, so its energy and stress are their means, and any pair of numbers is in the order of the terminations.", "The slab is bare and stoichiometric. A learned potential (PET-OMat) chose its cut and starting positions, from which r²SCAN relaxed it, with its middle held. A reconstruction may have been missed, and no other thickness was tried.", "The values leave out spin–orbit coupling.", "The remaining notes are on the crystal's structure and ground state.", "A real form can lie above another if it is made at high pressure or temperature. DFT can also misrank two forms, as r²SCAN puts rutile above anatase, and hcp Co above bcc."], "values": {"mean_surface_energy_J_per_m2": 1.17, "work_function_eV": [3.5, 2.55], "mean_tensile_surface_stress_averaged_over_directions_N_per_m": 1.6, "outer_atoms_move_out_from_slab_middle_A": [{"Au": -0.36}, {"Y": -0.12}]}, "structure": {"cell": {"a": 3.585}, "sites": [["Y", "1a", 0, 0, 0], ["Au", "1b", 0.5, 0.5, 0.5]], "relaxed_in": "r²SCAN", "starting_structure": "a measured one from the Crystallography Open Database", "slab": {"atoms": 16, "thickness_A": 16.6, "surface_cell": {"a": 5.07, "b": 5.07, "gamma": 60.0}}}, "ground_state": {"method": "r²SCAN", "program": "dft", "energy_above_hull_meV_per_atom": 41, "magnetic_order": "none"}, "notes_on_the_results": {"notes": ["Another cut of this face gives 1.16 J/m².", "The remaining notes are on the crystal's structure and ground state.", "The crystal lies 41 meV per atom above another structure of this formula, one from the Materials Project in space group Cmcm."]}, "run_times": {"this_property": ["The learned potential PET-OMat, first guess at the structure, which DFT may not use (2 atoms): 7 s on 4 vCPUs (AMD EPYC).", "The learned potential PET-OMat, screening and relaxations of candidate slabs, 3 runs (at most 112 atoms): from 21 s (1 face) to 34 s (7 faces) on 16 vCPUs (AMD EPYC), summing to 83 s.", "r²SCAN relaxation in a fixed cell, 3 runs (cell with vacuum): from 18 s (12 atoms, 88 k-points, 4 steps) to 24 s (16 atoms, 64 k-points, 5 steps) on 16 vCPUs, summing to 61 s.", "r²SCAN relaxation in a fixed cell (8 atoms, 121 k-points, cell with vacuum, 4 steps): 26 s on 4 vCPUs (Intel Xeon).", "r²SCAN relaxation in a fixed cell (32 atoms, 40 k-points, cell with vacuum, 5 steps): 5 s on one H100 GPU.", "r²SCAN single point, 7 runs: from 11 s (2 atoms, 4,864 k-points) to 96 s (4 atoms, 2,464 k-points) on 4 vCPUs (Intel Xeon), summing to 5.2 min.", "r²SCAN single point, 3 runs (cell with vacuum): from 14 s (16 atoms, 121 k-points) to 34 s (32 atoms, 77 k-points) on 16 vCPUs, summing to 66 s.", "Together these used 79 vCPU-minutes and 5 s of an H100.", "These runs were for 5 cuts of its faces together."]}}